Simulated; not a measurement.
{"formula": "Sc2Cu6Zn", "space_group": "P-3m1", "property": "optical response and colour of a metal", "method": {"name": "r²SCAN", "program": "dft", "known_error": "In our tests on 21 metals, its reflectance near 633 nm missed the measured one by 4 percentage points in the median, but by 19 to 28 in copper, TiN and AuAl₂, and in an earlier test by 38 in VN."}, "notes": ["The spectrum is that of independent particles, without local fields or spin–orbit coupling. The free electrons' damping isn't calculated, but taken as 0.1 eV. The transitions between bands are smeared by 0.1 eV, and their lifetimes, which would smooth peaks and dips, are left out.", "A reflectance is a flat surface's at normal incidence, and the colour is that of its mirror reflection in daylight. They and ε are means over polarisations. The film is free-standing and has that mean ε, and the sunlight is AM1.5G. The sphere is far smaller than the wavelength, and a value for a range is a mean over photon energy.", "r²SCAN puts the filled d bands of Cu too high, so any transitions from them begin too low, in a true metal by some tenths of an eV.", "The lowest plasmon is taken as the first energy at which ε₁ rises through zero with an ε₂ under 2, or under 5 if that zero is sharp. The strongest peak of energy loss can lie far higher. Over 8 eV ε₁ often grazes zero, so the plasmon can be many eV wide, and another zero could have counted. Its energy hasn't been tested against measurement."], "values": {"unscreened_plasma_energy_of_free_electrons_eV": 4.76, "polarisation_of_plasmon_and_onset": "none, as they are those of the mean ε", "lowest_plasmon_eV": 12.46, "interband_onset_eV": null, "reflectance_percent": {"450 nm": 47, "550 nm": 57, "633 nm": 68, "650 nm": 70}, "permittivity_at_633_nm": {"ε1": -11, "ε2": 12}, "interband_ε2": {"0.5 eV": 98, "0.75 eV": 63, "1 eV": 50, "1.25 eV": 28, "1.5 eV": 19, "2 eV": 11, "3 eV": 10, "5 eV": 6.0}, "plasmonic_quality_−ε1/ε2_at_633_nm": 0.89, "colour_CIELAB": {"L*": 81, "a*": 4, "b*": 11, "C*": 11}, "sunlight_absorbed_by_an_opaque_piece_percent": 32, "daylight_through_a_10_nm_film_percent": 36, "width_of_hyperbolic_range_eV": 0.0, "absorption_of_a_small_sphere_in_water_um2_per_um3": {"400 to 700 nm": 23, "700 to 1350 nm": 3.7}, "mean_interband_ε2_from_800_to_2500_nm": 48}, "structure": {"cell": {"a": 5.168, "c": 5.568}, "sites": [["Sc", "2d", "1/3", "2/3", 0.1458], ["Cu", "6i", 0.1766, 0.8234, 0.6651], ["Zn", "1a", 0, 0, 0]], "relaxed_in": "r²SCAN", "starting_structure": "a calculated one from the Alexandria database"}, "ground_state": {"method": "r²SCAN", "program": "dft", "energy_above_hull_meV_per_atom": 69, "magnetic_order": "none"}, "notes_on_the_results": {"notes": ["With the transitions between bands, the lowest plasmon lies at 12.46 eV, where the mean ε₁ rises through zero and ε₂, with the free electrons' part, is 0.97.", "The mean ε₂ of the transitions between bands is already over 1 at 0.3 eV, the lowest energy that is looked at, so no onset is given. A clear window, in which it stays under 1 just above the plasmon, is looked for only where the plasmon lies under 5 eV.", "The absorption of a small sphere of it in water has no strong, clear peak between 0.5 and 5 eV, but rises to 89 μm² per μm³ by 5 eV. The sphere's plasmon needs ε₁ near −3.5 and a small ε₂.", "From 2.77 eV to 3.21 eV, ε₁ is negative for one polarisation and positive for another, and that is the widest of several such stretches. But to count as hyperbolic it has to be larger in size than ε₂ in both, and no such range is 0.05 eV wide. Within that stretch it comes nearest at 3.04 eV, where ε is −2.8 + 11i across c and 1.4 + 9.9i along c."]}, "run_times": {"this_property": ["r²SCAN single point with independent-particle optics (9 atoms, 486 k-points, 126 bands, k·p interpolation between the k-points): 55 s on 4 vCPUs (AMD EPYC)."]}}